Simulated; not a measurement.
{"material": "amorphous SiO₂/largely crystalline HfO₂ with an oxide layer of 75% Sc and 25% Ge", "family": "dipole layers between amorphous silica and largely crystalline hafnia", "design": {"dopant": "Ge", "codopant": "Sc", "share": 75}, "added_cations_1e14_per_cm2": {"Ge": 1.81, "Sc": 5.44}, "method": "Learned potentials made this structure. NEP89 quenched the two films, and PET-MAD relaxed them, and then, with every mass set to 25 u, melted the middle of the stack at 5000 K, held it at 3200 K for 4.5 ps, cooled it to 1400 K in 9 ps and then to 100 K, and relaxed it. r²SCAN at 500 eV (PAW, Γ point, dipole correction) then relaxed it for up to 12 steps, towards 0.12 eV/Å. Atoms tagged 0 stayed where the potentials put them, and those tagged 2 moved as one body. The undoped stacks' and crystalline oxides' values were calculated beforehand in the DFT code, with the same PAW files. A threshold shift is the vacuum step of a blank, which is the same stack with a layer of HfO₂, less this stack's.", "check_against_measurements": "This method missed its check: for six elements, differences between mean shifts were 0.32 V off, where 0.25 was allowed and predicting no change gives 0.44. That supports a large change's direction, and not its size. The other quantities are unchecked. No measured shift was compared for Ge. Measured with Sc alone, in other stacks: −0.05 V for a whole film of its oxide, with fixed charge taken out (Adachi et al., ECS Transactions 11(4), 157, 2007).", "limits": "There is no silicon channel, gate metal or fixed charge, and the layer was put at the interface by hand. The potentials have no explicit long-range electrostatics. PET-MAD's energies favour large dipoles more than r²SCAN's do, so it probably exaggerates differences between layers. The slab's free faces can set its gap. The melt's height is fixed by an assumed volume for each oxide, which the added thickness mostly repeats.", "note": "This is one small glass. Its step scatters from glass to glass by 0.6 to 1.2 V, depending on the layer, so only the mean of many is a prediction. A state's shares are as the DFT code divides it among the atoms, and another division would give other shares.", "zero_of_the_shifts": "The blank only adds HfO₂ to HfO₂, which should shift nothing, yet its vacuum step lies 0.26 ± 0.05 V from that of the stack with no layer, for an unknown cause. So the zero of these shifts is unsure by about that much, and those from the blank were mostly more negative than the measured ones. This layer's mean shift is negative from the blank and positive from the stack with no layer, so the calculation doesn't show which way it moves a threshold.", "threshold_shift_of_all_cells_V": {"mean": -0.05, "standard_error": 0.074, "cells": 128, "mean_from_the_stack_with_no_layer": 0.215}, "r2SCAN": {"vacuum_step_hafnia_less_silica_eV": -3.138, "slab_gap_eV": 3.168, "highest_filled_state_shares": {"Si": 0.03, "O": 0.95, "Hf": 0.0, "Sc": 0.02, "Ge": 0.0}, "lowest_empty_state_shares": {"Si": 0.0, "O": 0.43, "Hf": 0.5, "Sc": 0.01, "Ge": 0.07}, "threshold_shift_V": 1.594, "largest_force_left_eV_per_angstrom": 0.093, "dopants": {"Ge": {"effective_coordination_number": 4.41, "oxygen_bond_angstrom": 1.813, "share_of_its_oxygens_on_Si": 0.11, "share_of_its_oxygens_on_Hf": 0.89}, "Sc": {"effective_coordination_number": 4.65, "oxygen_bond_angstrom": 2.052, "share_of_its_oxygens_on_Si": 0.35, "share_of_its_oxygens_on_Hf": 0.65}}, "Si_O_Si_bridges": 43, "oxygens_on_one_Si": 10, "O_O_bonds": 0}, "structure_from_the_learned_potentials": {"cell_angstrom": [10.5, 10.5, 29.0], "elements": "Si O Si Si Si O O O O Si O O Si O O O O O Si O O Si O O Si Si O Si O Si O O O O Si O O Si O Si O O O Si Si O Si Si Si O Si O O O Si O O O O O O O O Si O O O O O Si O O Hf O Hf O O O O O O Hf O O O Hf Hf O Hf O O Hf Hf Hf O O Hf O Hf O O Hf Hf Hf O Hf O O O Hf O O Hf Hf Hf O O O O O O Hf O O Hf O O O O O O O O O O Hf O O Hf Hf O O O O O O O O Sc O Sc O O O Ge Sc Sc Ge Sc O O O Sc O O", "tags": "000010011100010000011100110110011101101110000110110000111001101111001000221212122212212122222111211121122122221122122121122111222221111112111111111111111111111111111", "positions_angstrom": [[8.664, 9.329, 6.313], [10.185, 8.838, 6.252], [7.684, 6.596, 6.166], [7.259, 2.282, 8.592], [8.865, 8.529, 11.263], [2.057, 10.131, 6.234], [5.978, 1.662, 7.798], [2.522, 5.946, 11.529], [4.488, 7.64, 11.977], [2.761, 2.348, 9.183], [9.453, 3.037, 5.319], [3.985, 9.291, 7.709], [4.941, 5.082, 6.339], [10.265, 0.074, 9.368], [10.035, 4.465, 7.568], [1.264, 8.725, 8.298], [8.048, 9.364, 7.833], [1.68, 3.224, 8.365], [7.469, 8.053, 8.632], [6.295, 9.648, 12.471], [3.562, 7.341, 9.55], [10.22, 8.396, 14.871], [6.226, 5.941, 5.823], [8.746, 0.332, 5.702], [5.201, 4.379, 9.293], [3.885, 6.538, 10.923], [8.416, 2.32, 7.476], [9.261, 0.821, 10.421], [4.108, 3.199, 9.431], [5.539, 1.998, 6.252], [4.389, 0.881, 5.982], [0.076, 5.871, 12.586], [10.223, 8.137, 10.445], [7.865, 1.386, 9.799], [3.386, 0.126, 7.023], [2.2, 1.878, 10.605], [0.551, 5.027, 10.016], [2.026, 5.938, 6.186], [1.853, 9.539, 10.759], [4.871, 9.23, 11.82], [6.69, 3.693, 9.215], [6.88, 1.986, 5.329], [7.811, 8.13, 5.565], [4.512, 8.522, 9.01], [0.859, 4.606, 8.482], [10.066, 2.067, 11.071], [1.062, 2.193, 11.729], [1.22, 8.806, 6.676], [1.095, 5.175, 11.551], [4.984, 5.382, 10.561], [9.922, 4.499, 5.939], [8.8, 5.603, 5.544], [1.813, 5.718, 7.787], [5.887, 7.891, 8.492], [9.794, 5.518, 13.974], [1.326, 3.711, 12.174], [8.923, 10.164, 11.522], [4.932, 5.23, 7.943], [3.539, 5.602, 5.721], [3.943, 10.238, 12.742], [1.231, 1.186, 12.946], [0.9, 5.006, 5.423], [4.811, 9.565, 10.235], [0.691, 9.242, 9.711], [7.706, 8.158, 10.19], [0.665, 8.783, 13.658], [4.967, 3.49, 6.028], [1.839, 7.519, 5.933], [0.296, 4.575, 14.947], [8.409, 1.913, 5.905], [7.998, 6.759, 7.78], [3.024, 1.074, 8.267], [6.236, 5.21, 22.155], [7.348, 3.46, 21.865], [10.118, 10.329, 19.528], [10.069, 10.458, 21.667], [8.398, 4.753, 13.731], [7.679, 1.711, 23.679], [0.314, 3.105, 17.671], [4.87, 1.708, 23.631], [10.068, 3.453, 21.663], [3.572, 10.458, 23.254], [3.55, 8.622, 16.232], [2.1, 10.457, 21.862], [7.35, 10.462, 21.865], [8.254, 0.837, 15.116], [0.985, 1.707, 22.144], [3.268, 6.991, 18.245], [0.986, 8.708, 22.146], [2.428, 8.709, 23.676], [2.427, 1.71, 23.67], [8.824, 3.458, 23.252], [0.986, 5.206, 22.145], [4.308, 3.601, 16.142], [7.328, 2.001, 16.373], [9.876, 1.928, 15.383], [6.237, 8.712, 22.153], [0.901, 6.698, 18.09], [7.134, 5.042, 17.815], [7.992, 3.612, 18.986], [4.82, 10.46, 21.671], [4.856, 6.872, 19.548], [9.931, 7.111, 19.504], [8.824, 10.46, 23.254], [7.681, 5.209, 23.681], [2.048, 1.66, 18.129], [10.122, 1.709, 23.623], [4.871, 5.209, 23.629], [2.098, 6.958, 21.863], [6.234, 1.711, 22.154], [2.78, 3.918, 18.117], [0.644, 5.025, 19.92], [3.573, 6.957, 23.255], [3.57, 3.458, 23.254], [4.737, 0.083, 19.585], [10.067, 6.957, 21.663], [4.87, 8.707, 23.626], [8.446, 7.795, 12.6], [2.427, 5.208, 23.675], [5.833, 0.211, 17.931], [7.453, 1.803, 13.624], [8.826, 6.958, 23.254], [7.68, 8.714, 23.68], [8.539, 6.142, 18.63], [9.844, 3.212, 19.512], [5.831, 7.37, 14.719], [4.819, 6.958, 21.67], [10.122, 5.206, 23.62], [4.819, 3.458, 21.671], [2.099, 3.46, 21.858], [10.122, 8.703, 23.623], [5.962, 5.188, 19.945], [0.979, 8.682, 19.929], [5.532, 8.72, 20.009], [5.918, 1.766, 20.068], [1.916, 8.608, 17.623], [5.47, 3.427, 17.942], [7.348, 6.961, 21.87], [4.415, 3.56, 19.645], [4.646, 6.832, 16.105], [3.361, 1.702, 16.559], [8.865, 1.341, 19.162], [5.096, 2.748, 14.517], [9.592, 6.894, 14.832], [0.824, 0.051, 17.917], [0.78, 1.761, 19.985], [3.382, 5.338, 20.057], [8.837, 9.363, 14.976], [5.6, 0.977, 13.491], [5.847, 6.731, 17.772], [1.89, 9.906, 12.652], [8.938, 8.802, 19.29], [5.991, 4.861, 15.969], [3.433, 5.306, 15.763], [10.03, 3.508, 16.087], [4.55, 10.419, 16.445], [7.078, 1.845, 18.34], [2.097, 5.499, 18.771], [7.153, 3.675, 14.765], [8.491, 4.322, 16.402], [3.414, 1.794, 19.609], [3.252, 10.128, 18.296], [7.169, 8.474, 13.904], [0.581, 8.566, 16.233], [6.094, 10.385, 15.054]]}, "structure_after_r2SCAN": {"cell_angstrom": [10.5, 10.5, 29.0], "elements": "Si O Si Si Si O O O O Si O O Si O O O O O Si O O Si O O Si Si O Si O Si O O O O Si O O Si O Si O O O Si Si O Si Si Si O Si O O O Si O O O O O O O O Si O O O O O Si O O Hf O Hf O O O O O O Hf O O O Hf Hf O Hf O O Hf Hf Hf O O Hf O Hf O O Hf Hf Hf O Hf O O O Hf O O Hf Hf Hf O O O O O O Hf O O Hf O O O O O O O O O O Hf O O Hf Hf O O O O O O O O Sc O Sc O O O Ge Sc Sc Ge Sc O O O Sc O O", "tags": "000010011100010000011100110110011101101110000110110000111001101111001000221212122212212122222111211121122122221122122121122111222221111112111111111111111111111111111", "positions_angstrom": [[8.664, 9.329, 6.313], [10.185, 8.838, 6.252], [7.684, 6.596, 6.166], [7.259, 2.282, 8.592], [8.902, 8.496, 11.245], [2.057, 10.131, 6.234], [5.978, 1.662, 7.798], [2.589, 5.853, 11.512], [4.502, 7.583, 11.999], [2.76, 2.346, 9.175], [9.453, 3.037, 5.319], [3.985, 9.291, 7.709], [4.941, 5.082, 6.339], [10.285, 0.07, 9.381], [10.035, 4.465, 7.568], [1.264, 8.725, 8.298], [8.048, 9.364, 7.833], [1.68, 3.224, 8.365], [7.469, 8.053, 8.632], [6.387, 9.484, 12.483], [3.57, 7.336, 9.564], [10.417, 8.211, 14.924], [6.226, 5.941, 5.823], [8.746, 0.332, 5.702], [5.207, 4.369, 9.281], [3.92, 6.501, 10.907], [8.416, 2.32, 7.476], [9.265, 0.802, 10.422], [4.104, 3.2, 9.459], [5.539, 1.998, 6.252], [4.389, 0.881, 5.982], [0.206, 5.799, 12.637], [10.263, 8.126, 10.437], [7.875, 1.382, 9.799], [3.386, 0.126, 7.023], [2.185, 1.836, 10.576], [0.567, 4.991, 10.034], [2.026, 5.938, 6.186], [1.88, 9.532, 10.767], [4.942, 9.148, 11.833], [6.693, 3.684, 9.221], [6.88, 1.986, 5.329], [7.811, 8.13, 5.565], [4.512, 8.522, 9.01], [0.859, 4.606, 8.482], [10.064, 2.029, 11.113], [1.078, 2.124, 11.725], [1.22, 8.806, 6.676], [1.162, 5.095, 11.549], [5.042, 5.372, 10.558], [9.922, 4.499, 5.939], [8.8, 5.603, 5.544], [1.813, 5.718, 7.787], [5.887, 7.891, 8.492], [9.993, 5.361, 14.025], [1.374, 3.634, 12.188], [8.923, 10.13, 11.51], [4.932, 5.23, 7.943], [3.539, 5.602, 5.721], [4.058, 10.167, 12.791], [1.266, 1.099, 12.928], [0.9, 5.006, 5.423], [4.842, 9.529, 10.264], [0.717, 9.244, 9.712], [7.73, 8.112, 10.194], [0.845, 8.665, 13.724], [4.967, 3.49, 6.028], [1.839, 7.519, 5.933], [0.511, 4.432, 15.0], [8.409, 1.913, 5.905], [7.998, 6.759, 7.78], [3.024, 1.074, 8.267], [6.488, 4.883, 22.202], [7.599, 3.134, 21.912], [10.395, 10.011, 19.558], [10.321, 10.131, 21.714], [8.622, 4.55, 13.792], [7.93, 1.384, 23.726], [0.564, 2.856, 17.699], [5.121, 1.381, 23.678], [10.32, 3.126, 21.71], [3.823, 10.131, 23.301], [3.829, 8.303, 16.293], [2.351, 10.13, 21.909], [7.601, 10.136, 21.912], [8.509, 0.642, 15.108], [1.236, 1.38, 22.191], [3.534, 6.679, 18.322], [1.238, 8.381, 22.194], [2.679, 8.382, 23.724], [2.678, 1.383, 23.717], [9.075, 3.131, 23.299], [1.238, 4.88, 22.192], [4.557, 3.308, 16.189], [7.576, 1.747, 16.409], [10.11, 1.748, 15.393], [6.488, 8.385, 22.2], [1.174, 6.386, 18.137], [7.39, 4.726, 17.891], [8.246, 3.273, 19.041], [5.072, 10.134, 21.718], [5.132, 6.553, 19.594], [10.21, 6.8, 19.546], [9.075, 10.133, 23.301], [7.932, 4.882, 23.728], [2.328, 1.342, 18.178], [10.373, 1.382, 23.67], [5.122, 4.882, 23.677], [2.35, 6.631, 21.91], [6.485, 1.384, 22.201], [3.05, 3.596, 18.181], [0.933, 4.708, 19.982], [3.824, 6.63, 23.302], [3.821, 3.131, 23.301], [5.014, -0.242, 19.614], [10.318, 6.63, 21.71], [5.122, 8.38, 23.674], [8.583, 7.746, 12.607], [2.678, 4.881, 23.723], [6.095, -0.103, 17.961], [7.667, 1.618, 13.657], [9.078, 6.631, 23.302], [7.932, 8.387, 23.728], [8.807, 5.772, 18.783], [10.105, 2.901, 19.537], [6.048, 7.124, 14.742], [5.07, 6.631, 21.717], [10.373, 4.879, 23.667], [5.07, 3.131, 21.719], [2.35, 3.133, 21.906], [10.374, 8.376, 23.67], [6.223, 4.861, 20.004], [1.232, 8.376, 20.023], [5.81, 8.398, 20.067], [6.189, 1.436, 20.116], [2.2, 8.29, 17.625], [5.746, 3.105, 17.991], [7.6, 6.634, 21.918], [4.688, 3.231, 19.691], [4.936, 6.5, 16.136], [3.643, 1.386, 16.616], [9.142, 1.021, 19.187], [5.323, 2.524, 14.548], [9.755, 6.725, 14.883], [1.106, -0.264, 17.969], [1.048, 1.449, 20.026], [3.656, 5.011, 20.121], [9.036, 9.168, 15.056], [5.806, 0.808, 13.499], [6.12, 6.43, 17.838], [1.994, 9.842, 12.662], [9.232, 8.483, 19.267], [6.221, 4.597, 16.044], [3.674, 5.006, 15.829], [10.283, 3.316, 16.115], [4.821, 10.111, 16.459], [7.349, 1.525, 18.367], [2.372, 5.186, 18.835], [7.382, 3.459, 14.777], [8.729, 4.076, 16.467], [3.693, 1.47, 19.656], [3.518, 9.811, 18.348], [7.314, 8.34, 13.938], [0.825, 8.291, 16.276], [6.338, 10.161, 15.054]]}, "run_times": ["melt and quench of 2 cells with the learned potential PET-MAD, 64 runs (165 atoms): 1,991 to 5,880 s each on 4 vCPUs (AMD EPYC, Intel Xeon).", "r²SCAN relaxation, 128 runs (165 atoms): 129 to 1,307 s each on 16 vCPUs (AMD EPYC, Intel Xeon).", "HSE06 single point, 4 runs (165 atoms): 437 to 1,139 s each on 16 vCPUs (AMD EPYC, Intel Xeon)."]}